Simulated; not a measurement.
{"formula": "WCrB2", "space_group": "Amm2", "property": "orbital make-up of the electronic states", "method": {"name": "r²SCAN, with Löwdin's projections of the states", "program": "our DFT code", "known_error": "In our tests on 61 crystals, our DFT code and VASP agreed within 0.05 eV on a centre and 1 point on a share nine times in ten, but another choice of orbitals often changes a share by 10 to 60% of itself, and typically moves a centre by 0.1 eV, or by 0.3 for an early metal's d and 0.7 for a metal's p."}, "notes": ["Our DFT code projects the states on free atoms' orbitals, made orthogonal by Löwdin's method, and our own script averages over energy, so counts and shares are approximate.", "A shell's centre is the mean energy of the middle 80% of its filled states, over all its element's atoms, and its marks are the means around their 10% and 90% points. Its count includes its share of the bonds, so a formally empty shell has one too.", "Energies are from the Fermi level, and states are counted down to −17 eV. A shell may have gaps between its marks, so its centre is a mean and needn't be a level. Weight in a distant band can pull a mark far out, and the centre too.", "Densities of states are of both spins, and are converged to about 5%, except beside narrow peaks and in dips. Those at the Fermi level are averaged over about 0.1 eV, so beside a steep edge they take in its tail.", "The rest of the states lies in shells that aren't named, such as most elements' outer s, or in no orbital, as between the atoms. Most metals' empty p shells aren't projected on, so their neighbours' counts and shares take in part of that weight.", "These states are calculated without spin–orbit coupling, which would split W 5d.", "The remaining notes are on the crystal's structure and ground state.", "r²SCAN puts the magnetic metals Cr, Fe and Co too low in energy beside many of their compounds, so one that has been made can seem unstable, most of all where that element is among its competing phases.", "r²SCAN can give a metal moments that are too large, or that the real one lacks, and can choose the wrong order."], "structure": {"cell": {"a": 2.997, "b": 3.134, "c": 8.119}, "sites": [["W", "2a", 0, 0, 0], ["Cr", "2b", 0.5, 0, 0.2907], ["B", "2a", 0, 0, 0.7146], ["B", "2b", 0.5, 0, 0.5891]], "relaxed_in": "r²SCAN", "starting_structure": "a calculated one from the Materials Project"}, "values": {"filled_shells": {"W 5d": {"electrons_per_atom": 4.9, "centre_eV": -3.97, "lower_mark_eV": -8.1, "upper_mark_eV": -1.0}, "Cr 3d": {"electrons_per_atom": 5.1, "centre_eV": -2.56, "lower_mark_eV": -6.1, "upper_mark_eV": -0.4}, "B 2p": {"electrons_per_atom": 2.6, "centre_eV": -5.43, "lower_mark_eV": -9.8, "upper_mark_eV": -2.6}}, "states_at_the_fermi_level_per_eV_per_atom": 0.52, "mean_states_per_eV_per_atom_in_ranges_from_the_fermi_level": {"−1.5 to 0 eV": 0.42, "−0.3 to 0 eV": 0.55, "0 to 0.3 eV": 0.5, "0 to 1.5 eV": 0.4}, "shares_at_the_fermi_level_percent": {"Cr 3d": 58, "W 5d": 31, "B 2p": 9, "the rest": 2}, "states_at_the_fermi_level_per_eV_per_atom_of_its_element": {"W 5d": 0.64, "Cr 3d": 1.22, "B 2p": 0.09}}, "ground_state": {"method": "r²SCAN", "program": "our DFT code", "energy_above_hull_meV_per_atom": 2, "magnetic_order": "antiferromagnetic"}, "notes_on_the_results": {"notes": ["Within 1.5 eV of the Fermi level the density of states, per eV and atom and averaged over about 0.1 eV, is highest (0.71) at −0.50 eV. It stays above half of that from −0.83 to +0.62 eV. Within 1.5 eV of the Fermi level it is lowest (0.19) at −1.15 eV."]}, "run_times": {"this_property": ["Our DFT code, r²SCAN single point with density of states (8 atoms, 864 k-points, 5,324-point k-mesh for the density of states, spin-polarised): 57 s on 16 vCPUs (AMD EPYC)."]}}